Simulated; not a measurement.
{"material": "amorphous B₆₃N₂₀H₁₇ at 2.378 g/cm³", "family": "covalent amorphous films", "design": {"base": "B", "second": "N", "second_percent": 20, "third": "H", "third_percent": 17, "fourth": null, "fourth_percent": 0, "packing": 89}, "nominal_atomic_percent": {"B": 63.0, "H": 17.0, "N": 20.0}, "method": "One cell of this glass, which learned potentials quenched from the melt and DFT then relaxed. One cell's values scatter about the glass's. Springs hindered gas molecules from forming while it was hot, and where there is Si they also hinder any O from bonding to C or H. The density is an input. So fast a quench leaves far more dangling bonds than a real film has, and the composition may really crystallise or unmix. VASP then calculated the cells in r²SCAN+rVV10 at one k-point, without spin. A cell counts as relaxed if no force is over 0.15 eV/Å. A learned potential proposes how the ions follow a strain or a field, and directions in which it slides are pinned. That can leave one cell's modulus a fifth too high. The moduli are Voigt's averages, an upper bound. Neighbours are counted within 0.4 Å of the sum of their covalent radii but not across four-membered rings, and their means are over the atoms other than hydrogen. The mean bond length averages each kind of bond's median, and leaves out bonds to hydrogen. The formation energy is from the elements' crystals and molecules, whose runs had their own cutoff and k-meshes, with no correction. The electrons' responses are plain r²SCAN's. The spectrum is of independent electrons on a finer mesh, with the empty bands raised by HSE06's shift. The index is at 633 nm, from ε∞ in a finite field, with that spectrum's dispersion. A defect's absorption can pull a cell's index below √ε∞.", "check_against_measurements": {"summary": "Against measurements on deposited films, at their measured densities, this method's mean error, and its root-mean-square error in a change, were: Young's modulus 15% high and 31% (9 cases, and 4 with no value); index 31% high and 76% (10 cases, and 7 with no value); dielectric constant κ 4% low and 23% (13 cases, and 1 with no value). Over amorphous materials of all sorts, they were 1% high and 2% for 50 bond lengths, and 1% high and 13% for 53 coordination numbers. The index did no better than predicting no change. No formation energy or thermal conductivity was compared.", "properties": {"Young's modulus": {"bar": "missed, with an error in a change of 31%, against a bar of 22% and 143% for predicting no change", "least_change_taken_as_resolved": "37%"}, "dielectric constant κ": {"bar": "missed, with an error in a change of 23%, against a bar of 15% and 40% for predicting no change", "least_change_taken_as_resolved": "27%"}, "mean bond length": {"bar": "missed, with an error in a change of 2.7% among films, against a bar of 2% and 22% for predicting no change", "least_change_taken_as_resolved": "4%"}, "mean coordination number": {"bar": "missed, with an error in a change of 13% (15% among films), against a bar of 10% and 69% for predicting no change", "least_change_taken_as_resolved": "17%"}}, "failed": {"refractive index": "an error in a change of 76%, against a bar of 3.5% and 18% for predicting no change"}}, "caution": "Some of these results are doubtful; see the notes after them.", "atoms_in_the_cell": {"B": 73, "H": 20, "N": 23}, "density_g_per_cm3": 2.378, "youngs_modulus_gpa": 318.14, "mean_coordination": 4.802, "mean_bond_length_angstrom": 1.686, "formation_energy_ev_per_atom": -0.268, "pressure_gpa": 3.773, "static_dielectric_constant": 10.14, "refractive_index": 2.744, "bulk_modulus_gpa": 183.07, "shear_modulus_gpa": 131.423, "electronic_dielectric_constant": 7.506, "hse06_gap_between_levels_at_gamma_ev": 1.378, "failures": [], "structure_from_the_learned_potential": {"cubic_cell_side_angstrom": 9.245, "positions_angstrom": {"B": [[6.994, 0.479, 4.107], [7.789, 3.055, 3.736], [1.135, 7.167, 5.684], [0.707, 0.132, 3.664], [5.229, 5.676, 2.141], [7.527, 1.865, 4.922], [4.764, 1.998, 2.902], [2.948, 1.934, 3.235], [5.699, 2.767, 1.622], [1.56, 5.066, 5.991], [3.47, 8.573, 8.881], [5.638, 1.015, 1.592], [2.123, 7.01, 4.066], [5.555, 0.293, 3.119], [4.295, 7.025, 1.65], [5.994, 7.714, 0.016], [4.924, 7.981, 3.25], [1.808, 3.203, 3.076], [1.134, 8.287, 8.094], [3.673, 7.838, 4.535], [0.665, 6.757, 2.56], [5.666, 5.677, 4.949], [2.065, 0.581, 2.564], [8.757, 3.675, 2.539], [4.182, 6.314, 5.531], [2.876, 8.847, 6.543], [9.219, 4.359, 5.648], [4.212, 4.764, 4.788], [2.897, 3.416, 0.682], [2.649, 5.38, 4.416], [7.209, 0.452, 2.402], [7.183, 3.201, 2.13], [1.391, 5.378, 1.818], [8.271, 6.752, 8.314], [3.261, 7.696, 2.86], [5.701, 1.595, 4.382], [3.146, 3.746, 7.56], [3.795, 4.764, 3.054], [5.342, 7.331, 4.779], [1.585, 0.793, 0.663], [2.608, 6.098, 2.701], [6.792, 3.939, 6.658], [8.067, 6.341, 3.661], [7.948, 4.407, 1.127], [8.13, 2.039, 6.541], [6.7, 5.117, 9.171], [0.367, 1.331, 2.216], [1.368, 4.068, 4.607], [3.367, 3.314, 2.293], [8.033, 5.603, 5.308], [5.457, 4.786, 3.574], [1.541, 5.414, 8.511], [6.011, 5.746, 7.341], [7.041, 1.726, 1.195], [0.88, 3.259, 0.668], [1.777, 2.431, 4.559], [7.892, 9.144, 8.063], [5.907, 0.952, 9.2], [8.484, 1.236, 3.652], [8.708, 4.536, 4.021], [6.044, 3.194, 3.472], [8.767, 4.13, 7.99], [0.65, 1.256, 4.929], [0.12, 5.92, 6.361], [8.939, 5.351, 2.38], [8.276, 1.833, 9.206], [8.676, 7.166, 5.307], [6.12, 4.414, 1.304], [2.234, 0.785, 4.306], [0.477, 7.708, 4.029], [5.275, 3.344, 8.857], [4.149, 1.464, 7.593], [6.255, 6.447, 3.497]], "H": [[3.958, 4.932, 9.158], [5.916, 8.996, 7.534], [4.091, 0.535, 5.168], [6.186, 3.055, 6.183], [1.937, 2.176, 8.388], [5.084, 1.646, 5.398], [6.529, 7.72, 1.066], [0.678, 7.491, 1.626], [1.914, 6.518, 8.764], [3.798, 5.94, 7.595], [7.167, 8.764, 4.715], [4.577, 7.326, 7.348], [5.852, 8.024, 5.597], [8.895, 9.221, 0.889], [0.465, 0.858, 6.023], [7.979, 7.944, 5.842], [4.183, 3.777, 5.419], [7.643, 8.667, 2.018], [2.688, 8.725, 2.241], [2.697, 2.297, 6.179]], "N": [[0.064, 0.9, 0.799], [4.557, 6.349, 7.047], [2.005, 8.825, 9.136], [9.15, 5.597, 7.925], [8.472, 3.518, 6.708], [0.655, 2.85, 2.128], [3.883, 3.957, 8.859], [3.242, 9.197, 5.147], [6.197, 4.289, 8.03], [6.784, 6.493, 8.512], [3.311, 2.468, 6.983], [6.428, 8.953, 8.427], [2.174, 4.735, 7.286], [1.938, 2.244, 0.161], [8.216, 1.278, 7.767], [4.411, 7.702, 0.298], [3.8, 0.021, 7.562], [1.645, 4.57, 0.6], [1.712, 8.05, 6.77], [6.698, 5.326, 6.002], [8.843, 8.071, 8.269], [8.727, 3.39, 9.244], [5.209, 1.927, 8.397]]}}, "structure_relaxed_by_dft": {"cubic_cell_side_angstrom": 9.245, "positions_angstrom": {"B": [[6.958, 0.548, 4.126], [7.703, 3.028, 3.752], [1.127, 7.158, 5.686], [0.725, 0.115, 3.635], [5.288, 5.812, 2.011], [7.885, 1.755, 4.977], [4.728, 2.023, 2.756], [2.943, 1.927, 3.281], [5.719, 2.697, 1.481], [1.551, 5.036, 5.996], [3.474, 8.609, 8.856], [5.593, 0.937, 1.53], [2.075, 6.969, 4.137], [5.541, 0.347, 3.114], [4.313, 7.077, 1.586], [6.0, 7.742, 9.214], [4.893, 8.044, 3.287], [1.818, 3.18, 3.137], [1.134, 8.256, 8.111], [3.671, 7.828, 4.564], [0.658, 6.745, 2.568], [5.66, 5.653, 4.901], [2.096, 0.527, 2.625], [8.78, 3.67, 2.577], [4.206, 6.33, 5.509], [2.861, 8.826, 6.56], [9.173, 4.354, 5.652], [4.15, 4.786, 4.689], [2.879, 3.412, 0.686], [2.512, 5.292, 4.36], [7.158, 0.42, 2.382], [7.283, 3.016, 2.093], [1.301, 5.386, 1.795], [8.275, 6.755, 8.346], [3.241, 7.707, 2.864], [5.657, 1.725, 4.263], [3.152, 3.761, 7.561], [3.672, 4.794, 2.955], [5.375, 7.342, 4.77], [1.574, 0.812, 0.579], [2.484, 6.123, 2.72], [6.817, 3.922, 6.765], [8.05, 6.373, 3.669], [7.951, 4.39, 1.137], [8.219, 2.034, 6.588], [6.728, 5.188, 0.135], [0.478, 1.295, 2.206], [1.344, 3.993, 4.664], [3.332, 3.282, 2.296], [7.998, 5.599, 5.322], [5.414, 4.87, 3.391], [1.517, 5.428, 8.516], [6.007, 5.722, 7.392], [7.052, 1.648, 1.145], [0.875, 3.261, 0.671], [1.782, 2.396, 4.599], [7.924, 9.142, 8.053], [5.885, 0.911, 9.164], [8.494, 1.184, 3.59], [8.613, 4.509, 4.054], [6.027, 3.264, 3.23], [8.75, 4.139, 8.03], [0.58, 1.211, 4.975], [0.099, 5.904, 6.366], [8.887, 5.335, 2.387], [8.289, 1.819, 9.217], [8.644, 7.182, 5.317], [6.117, 4.339, 1.6], [2.199, 0.777, 4.353], [0.418, 7.718, 4.008], [5.249, 3.286, 8.886], [4.142, 1.476, 7.556], [6.263, 6.527, 3.463]], "H": [[3.972, 4.917, 9.161], [5.95, 9.007, 7.45], [4.058, 0.541, 5.207], [6.195, 3.008, 6.362], [1.945, 2.217, 8.343], [5.096, 1.905, 5.296], [6.53, 7.825, 1.018], [0.659, 7.497, 1.633], [1.898, 6.527, 8.798], [3.785, 5.979, 7.592], [7.054, 8.786, 4.691], [4.611, 7.327, 7.315], [5.881, 8.012, 5.613], [8.923, 9.196, 0.9], [0.601, 0.652, 6.019], [7.973, 7.966, 5.894], [4.203, 3.774, 5.289], [7.626, 8.619, 2.054], [2.698, 8.707, 2.154], [2.741, 2.363, 6.114]], "N": [[0.087, 0.88, 0.814], [4.568, 6.341, 7.047], [2.013, 8.827, 9.138], [9.151, 5.6, 7.95], [8.44, 3.531, 6.76], [0.686, 2.847, 2.143], [3.871, 3.939, 8.877], [3.22, 9.193, 5.177], [6.203, 4.324, 8.207], [6.785, 6.505, 8.545], [3.323, 2.501, 6.957], [6.441, 8.953, 8.352], [2.172, 4.751, 7.301], [1.93, 2.256, 0.123], [8.296, 1.267, 7.786], [4.399, 7.716, 0.25], [3.787, 0.04, 7.547], [1.623, 4.58, 0.595], [1.726, 7.993, 6.796], [6.652, 5.293, 6.03], [8.857, 8.061, 8.307], [8.737, 3.379, 0.019], [5.197, 1.915, 8.365]]}}, "notes_on_the_results": {"known_limit": "A later test found that the cells of amorphous B₆₃N₂₀H₁₇ at 2.378 g/cm³ (a packing of 89) have partly unmixed. On average, N is 38% of the atoms in a cell's richer half and 3% in the other, where a random mix would give about 26% and 14%. The means over the cells may therefore depend on their size, and needn't be a uniform film's. "}, "run_times": ["melt and quenches on learned NEPs in LAMMPS, and an anneal on PET-MAD-S 1.6, 6 runs (114 to 116 atoms): 4,478 to 5,058 s each on 4 vCPUs (Intel Xeon).", "r²SCAN+rVV10 relaxation in VASP, 5 runs (114 to 116 atoms): 495 to 1,157 s each on 16 vCPUs (AMD EPYC).", "r²SCAN response to a field in VASP, 4 runs (114 to 116 atoms): 356 to 977 s each on 16 vCPUs (AMD EPYC, Intel Xeon).", "r²SCAN+rVV10 force constants in VASP, 3 runs (114 to 116 atoms): 516 to 598 s each on 16 vCPUs (AMD EPYC, Intel Xeon).", "r²SCAN+rVV10 elastic constants in VASP, 5 runs (114 to 116 atoms): 809 to 1,992 s each on 16 vCPUs (AMD EPYC, Intel Xeon).", "HSE06 levels in VASP, 4 runs (114 to 116 atoms): 58 to 84 s each on 16 vCPUs (AMD EPYC, Intel Xeon).", "r²SCAN optical spectrum in VASP, 4 runs (114 to 116 atoms): 276 to 293 s each on 16 vCPUs (AMD EPYC).", "r²SCAN+rVV10 force constants in VASP, with no result: 354 s on 16 vCPUs (AMD EPYC)."]}